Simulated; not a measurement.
{"formula": "Sc6Au2ON", "space_group": "Fm-3m", "property": "plasma frequency and Fermi velocity", "method": {"name": "r²SCAN", "program": "The DFT code and BoltzTraP2 26.3.1", "known_error": "In our tests on 28 metals, its plasma frequencies missed the measured ones by 13% in the median and were mostly too high, most of all in the magnets Fe and FeSn, at 1.7 and 2.6 times the measured."}, "notes": ["BoltzTraP2 interpolated the bands from 120 irreducible k-points. The sums over the Fermi surface are at 300 K, without spin–orbit coupling. The plasma frequency is Drude's, unscreened. All electrons are taken to have one mean free path λ, which isn't calculated. Correlations that make electrons heavier are left out."], "values": {"plasma_frequency_eV": 2.26, "rms_fermi_velocity_1e5_m_per_s": 1.9, "resistivity_times_mean_free_path_1e-16_ohm_m2": 20.7}, "structure": {"cell": {"a": 8.735}, "sites": [["Sc", "24e", 0.2521, 0, 0], ["Au", "8c", 0.25, 0.25, 0.25], ["O", "4a", 0, 0, 0], ["N", "4b", 0.5, 0.5, 0.5]], "relaxed_in": "r²SCAN", "starting_structure": "a calculated one from the Alexandria database"}, "ground_state": {"method": "r²SCAN", "program": "dft", "energy_above_hull_meV_per_atom": 32, "magnetic_order": "none"}, "notes_on_the_results": {"notes": ["On their own k-mesh, these sums have 0.90 states per eV and atom at the Fermi level."]}, "run_times": {"this_property": ["r²SCAN single point with band energies, 3 runs (10 atoms, 7×7×7 k-mesh): from 12 s (bands at 22 k-points) to 22 s (bands at 120 k-points) on 4 vCPUs (AMD EPYC), summing to 48 s.", "r²SCAN single point with band energies, 2 runs (10 atoms, 7×7×7 k-mesh, bands at 320 k-points): 16 to 18 s each on 16 vCPUs (AMD EPYC).", "BoltzTraP2, band interpolation and Boltzmann transport, 3 runs (10 atoms, 7 bands): from 6 s (22 irreducible k-points) to 8 s (120 irreducible k-points) on 4 vCPUs (AMD EPYC), summing to 21 s.", "Together these used 14 vCPU-minutes."]}}